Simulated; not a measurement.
{"formula": "K3Na2GaBr6", "space_group": "C2/m", "property": "spin–orbit splittings at the band edges", "method": {"name": "r²SCAN with spin–orbit coupling", "program": "dft", "known_error": "In our tests on 11 semiconductors with no atom heavier than tellurium, r²SCAN's split-off energies were typically 5% under the measured ones (in Carrier and Wei, arXiv:cond-mat/0403409), while its gaps are usually too narrow, and its spin splittings have had only one test against measurement (Sakano et al., arXiv:1205.3005)."}, "notes": ["The bands, and so the gap, were made self-consistent with spin–orbit coupling, with no atom moved.", "The crystal has an inversion, which with time reversal keeps every level twofold, so no band's spins are split.", "Coordinates of k are in the reciprocal axes of the conventional cell.", "The remaining notes are on the crystal's structure and ground state.", "The gap of a halide in r²SCAN+rVV10 is typically 25 to 35% too narrow, by our tests."], "structure": {"cell": {"a": 19.322, "b": 4.427, "c": 8.917, "beta": 103.09}, "sites": [["K", "2a", 0, 0, 0], ["K", "4i", 0.3365, 0, 0.6645], ["Na", "4i", 0.3307, 0, 0.1616], ["Ga", "2c", 0, 0, 0.5], ["Br", "4i", 0.1659, 0, 0.6044], ["Br", "4i", 0.172, 0, 0.0715], ["Br", "4i", 0.4909, 0, 0.2521]], "relaxed_in": "r²SCAN+rVV10", "starting_structure": "a calculated one from the Alexandria database"}, "values": {"r²SCAN_gap_without_the_coupling_eV": 3.76, "r²SCAN_gap_with_the_coupling_eV": 3.74, "valence_top_at": "zone-boundary point k = (0, 0, 0.5)", "conduction_bottom_at": "zone-boundary point k = (1, 0, −0.5)", "valence_spin_splitting_meV": 0, "valence_spin_splitting_coefficient_α_eV_Å": 0, "conduction_spin_splitting_meV": 0, "conduction_spin_splitting_coefficient_α_eV_Å": 0}, "ground_state": {"method": "r²SCAN+rVV10", "program": "dft", "energy_above_hull_meV_per_atom": 57, "magnetic_order": "none"}, "notes_on_the_results": {"notes": ["Without the coupling, neither edge is a threefold level that lies clear of the other bands, so no split-off energy is given."]}, "run_times": {"this_property": ["r²SCAN single point, 2 runs (12 atoms): 7 s (24 k-points) and 23 s (120 k-points) on 4 vCPUs (Intel Xeon).", "r²SCAN single point with band energies (12 atoms, 24 k-points, bands at 65 k-points): 4 s on 16 vCPUs (AMD EPYC).", "r²SCAN single point with band energies (12 atoms, 24 k-points, bands at 19 k-points): 13 s on 4 vCPUs (Intel Xeon).", "r²SCAN+SOC single point with band energies (12 atoms, 24 k-points, with a search for the band edges over many further k-points): 21 s on 16 vCPUs (Intel Xeon).", "Together these used 9.5 vCPU-minutes."]}}